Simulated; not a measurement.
{"material": "Ir(001) on BN(110) (zinc blende structure)", "family": "metal films on covalent crystals", "design": {"metal": "Ir(001)", "substrate": "cBN(110)"}, "interface": "Ir(001) on BN(110) (zinc blende structure)", "metal_structure": "fcc", "model": "A clean film on a clean face, at 0 K. It is strained to a common cell with at least six of its atoms to a layer, and never to a smaller one or a multiple of that, even where the two lattices match, so it usually meets the face at many different sites. The work of adhesion is the work to part them, or twice the metal's surface energy if that is less. The contact angle follows from it by the Young–Dupré equation.", "method": "r²SCAN+rVV10 with PAW at 450 eV, in the DFT code. The learned potential PET-MAD searched for the face's reconstruction and the film's placing, and DFT relaxed the lowest that it found, with the ceramic's lower half held and the film's outer layers rigid. There is no dipole correction. Each material's crystal and surface energy, and an insulator's band edges, were calculated once beforehand, and aren't among this design's timed runs.", "check_against_measurements": {"summary": "This method failed its check. The work of adhesion was compared with published wetting, mostly read at second hand. Nearly all is of liquid drops, whose works were divided by 0.78, the median ratio of the liquids' measured tensions to the calculated surface energies. On 27 pairs, changes were 0.65 J/m² off, where 0.45 was allowed and predicting none gives 0.61, and the values were 0.7 J/m² too high on average, perhaps because the measured faces were oxidised. Changes of metal on one crystal were 0.44 off, against 0.70, and changes of crystal 0.92, against 0.36. The angle was not scored, and the height and the barrier are unchecked. Only six of the listed crystals were compared, and no film of Sb, Bi or a compound.", "properties": {}}, "work_of_adhesion_J_per_m2": 2.55, "work_to_part_J_per_m2": 2.55, "work_to_part_before_sides_relax_J_per_m2": 4.02, "work_to_part_by_PET_MAD_J_per_m2": 1.6, "given_back_as_sides_relax_J_per_m2": {"film": 0.27, "ceramic": 1.2}, "contact_angle_degrees": 106, "metal_surface_energy_J_per_m2": 3.55, "ceramic_surface_energy_mean_of_both_faces_J_per_m2": 3.31, "first_layer_above_highest_ceramic_atom_angstrom": 1.87, "first_layer_to_nearest_ceramic_atom": {"Ir–B": {"least_angstrom": 2.12, "mean_angstrom": 2.33, "film_atoms": 6, "film_atoms_near_the_least": 4, "near_means_within_angstrom": 0.35}, "Ir–N": {"least_angstrom": 2.05, "mean_angstrom": 2.33, "film_atoms": 6, "film_atoms_near_the_least": 4, "near_means_within_angstrom": 0.35}}, "in_the_top_angstrom_of_a_cell_of_the_bare_face": "1 N and 1 B", "area_angstrom2": 46.0, "film_principal_strains": [0.0516, -0.0085], "angle_as_laid_between_film_shortest_in_plane_bond_and_face_shortest_repeat_degrees": 25.2, "k_mesh": [4, 4, 1], "electron_barrier_with_HSE06_edges_eV": 3.38, "ceramic_HSE06_gap_on_its_mesh_eV": 5.8, "barrier_range_over_the_middle_atoms_eV": 0.26, "barrier_definition": "The bulk's HSE06 conduction edge, lined up on the electrostatic potential at the slab's middle atoms, less the slab's r²SCAN+rVV10 Fermi level. The range is the span of those atoms' line-ups. That span is between single sites of a thin, relaxed slab, and isn't the mean's error. In 173 test designs the innermost atoms alone moved the mean by at most about 0.25 eV.", "bulk_HSE06_and_r2SCAN_edges_seconds_on_16_CPUs": 7, "structure_relaxed_by_PET_MAD": {"cell_angstrom": [[-5.101, 3.607, 0.0], [-2.55, -7.213, 0.0], [0.0, 0.0, 26.237]], "elements": ["B", "B", "B", "B", "B", "N", "N", "N", "N", "N", "B", "B", "B", "B", "B", "N", "N", "N", "N", "N", "B", "B", "B", "B", "B", "N", "N", "N", "N", "N", "B", "B", "B", "B", "B", "N", "N", "N", "N", "N", "B", "B", "B", "B", "B", "N", "N", "N", "N", "N", "B", "B", "B", "B", "B", "N", "N", "N", "N", "N", "B", "B", "B", "B", "B", "N", "N", "N", "N", "N", "Ir", "Ir", "Ir", "Ir", "Ir", "Ir", "Ir", "Ir", "Ir", "Ir", "Ir", "Ir", "Ir", "Ir", "Ir", "Ir", "Ir", "Ir", "Ir", "Ir", "Ir", "Ir", "Ir", "Ir"], "positions_angstrom": [[-3.825, -1.991, 5.712], [-3.825, 1.615, 5.712], [-1.275, -1.991, 5.712], [-3.825, -5.598, 5.712], [-6.375, -1.991, 5.712], [-5.1, -2.654, 5.5], [-5.1, 0.953, 5.5], [-2.55, -2.654, 5.5], [-2.55, 0.953, 5.5], [-2.55, -6.26, 5.5], [-5.1, -3.619, 6.72], [-5.1, -0.013, 6.72], [-2.55, -3.619, 6.72], [-2.55, -0.013, 6.72], [-5.1, 3.594, 6.72], [-3.825, -0.888, 6.745], [-6.375, -4.495, 6.745], [-1.275, -0.888, 6.745], [-3.825, -4.495, 6.745], [-6.375, -0.888, 6.745], [-3.825, -1.813, 8.065], [-3.825, 1.793, 8.065], [-1.275, -1.813, 8.065], [-3.825, -5.42, 8.065], [-6.376, -1.813, 8.065], [-5.1, -2.712, 8.053], [-5.1, 0.895, 8.053], [-2.55, -2.712, 8.053], [-2.55, 0.895, 8.053], [-2.55, -6.318, 8.053], [-5.101, -3.607, 9.327], [-5.101, 0.0, 9.327], [-2.55, -3.607, 9.327], [-2.55, 0.0, 9.327], [0.0, 0.0, 9.327], [-3.826, -0.902, 9.327], [-3.826, 2.705, 9.327], [-1.275, -0.902, 9.327], [-3.826, -4.508, 9.327], [-6.376, -0.902, 9.327], [-3.827, -1.807, 10.599], [-3.825, 1.803, 10.603], [-1.274, -1.806, 10.582], [-3.826, -5.416, 10.6], [-6.374, -1.811, 10.589], [-5.101, -2.712, 10.608], [-5.101, 0.903, 10.603], [-2.553, -2.707, 10.605], [-2.552, 0.908, 10.598], [-2.546, -6.314, 10.611], [-5.094, -3.642, 11.899], [-5.11, -0.018, 11.88], [-2.555, -3.635, 11.882], [-2.554, 0.007, 11.869], [-5.089, 3.602, 11.902], [-3.819, -0.879, 11.882], [-6.372, -4.512, 11.922], [-1.276, -0.859, 11.867], [-3.833, -4.51, 11.892], [-6.378, -0.889, 11.874], [-3.805, -1.846, 13.097], [-3.831, 1.688, 13.137], [-1.302, -1.871, 12.96], [-3.843, -5.45, 13.157], [-6.341, -1.882, 13.029], [-5.074, -2.648, 13.057], [-5.158, 0.939, 13.082], [-2.535, -2.684, 13.092], [-2.547, 0.864, 13.128], [-2.535, -6.251, 13.12], [-5.195, -1.776, 14.976], [-9.018, -0.673, 15.083], [-7.678, -2.988, 15.166], [-6.408, -5.284, 15.265], [-10.235, -4.04, 14.916], [-6.368, 0.672, 14.892], [-4.613, 0.007, 16.863], [-8.255, 1.307, 16.844], [-7.058, -1.116, 16.928], [-5.74, -3.5, 16.983], [-9.597, -2.333, 16.984], [-8.397, -4.736, 16.946], [-5.154, -1.734, 18.819], [-8.98, -0.532, 18.819], [-7.704, -2.936, 18.819], [-6.429, -5.34, 18.819], [-10.255, -4.138, 18.819], [-6.429, 0.671, 18.819], [-4.517, 0.07, 20.736], [-8.342, 1.272, 20.736], [-7.067, -1.133, 20.736], [-5.792, -3.537, 20.736], [-9.617, -2.335, 20.736], [-8.342, -4.739, 20.736]]}, "structure_relaxed_by_DFT": {"cell_angstrom": [[-5.101, 3.607, 0.0], [-2.55, -7.213, 0.0], [0.0, 0.0, 26.237]], "elements": ["B", "B", "B", "B", "B", "N", "N", "N", "N", "N", "B", "B", "B", "B", "B", "N", "N", "N", "N", "N", "B", "B", "B", "B", "B", "N", "N", "N", "N", "N", "B", "B", "B", "B", "B", "N", "N", "N", "N", "N", "B", "B", "B", "B", "B", "N", "N", "N", "N", "N", "B", "B", "B", "B", "B", "N", "N", "N", "N", "N", "B", "B", "B", "B", "B", "N", "N", "N", "N", "N", "Ir", "Ir", "Ir", "Ir", "Ir", "Ir", "Ir", "Ir", "Ir", "Ir", "Ir", "Ir", "Ir", "Ir", "Ir", "Ir", "Ir", "Ir", "Ir", "Ir", "Ir", "Ir", "Ir", "Ir"], "positions_angstrom": [[-3.825, -1.991, 5.712], [-3.825, 1.615, 5.712], [-1.275, -1.991, 5.712], [-3.825, -5.598, 5.712], [-6.375, -1.991, 5.712], [-5.1, -2.654, 5.5], [-5.1, 0.953, 5.5], [-2.55, -2.654, 5.5], [-2.55, 0.953, 5.5], [-2.55, -6.26, 5.5], [-5.1, -3.619, 6.72], [-5.1, -0.013, 6.72], [-2.55, -3.619, 6.72], [-2.55, -0.013, 6.72], [-5.1, 3.594, 6.72], [-3.825, -0.888, 6.745], [-6.375, -4.495, 6.745], [-1.275, -0.888, 6.745], [-3.825, -4.495, 6.745], [-6.375, -0.888, 6.745], [-3.825, -1.813, 8.065], [-3.825, 1.793, 8.065], [-1.275, -1.813, 8.065], [-3.825, -5.42, 8.065], [-6.376, -1.813, 8.065], [-5.1, -2.712, 8.053], [-5.1, 0.895, 8.053], [-2.55, -2.712, 8.053], [-2.55, 0.895, 8.053], [-2.55, -6.318, 8.053], [-5.101, -3.607, 9.327], [-5.101, 0.0, 9.327], [-2.55, -3.607, 9.327], [-2.55, 0.0, 9.327], [0.0, 0.0, 9.327], [-3.826, -0.902, 9.327], [-3.826, 2.705, 9.327], [-1.275, -0.902, 9.327], [-3.826, -4.508, 9.327], [-6.376, -0.902, 9.327], [-3.829, -1.81, 10.605], [-3.824, 1.801, 10.61], [-1.275, -1.808, 10.589], [-3.825, -5.417, 10.607], [-6.372, -1.815, 10.598], [-5.1, -2.714, 10.611], [-5.102, 0.903, 10.606], [-2.552, -2.709, 10.604], [-2.553, 0.907, 10.596], [-2.544, -6.315, 10.608], [-5.09, -3.648, 11.909], [-5.112, -0.012, 11.896], [-2.554, -3.641, 11.888], [-2.555, 0.003, 11.867], [-5.09, 3.594, 11.902], [-3.823, -0.881, 11.88], [-6.371, -4.514, 11.918], [-1.28, -0.863, 11.86], [-3.83, -4.517, 11.889], [-6.372, -0.894, 11.883], [-3.797, -1.828, 13.097], [-3.832, 1.705, 13.137], [-1.312, -1.838, 12.984], [-3.839, -5.452, 13.163], [-6.34, -1.882, 13.05], [-5.058, -2.652, 13.09], [-5.166, 0.963, 13.1], [-2.538, -2.687, 13.084], [-2.552, 0.857, 13.124], [-2.534, -6.259, 13.101], [-5.214, -1.716, 14.989], [-9.049, -0.61, 15.043], [-7.705, -2.954, 15.128], [-6.417, -5.271, 15.246], [-10.211, -4.039, 14.896], [-6.42, 0.672, 14.904], [-4.627, 0.031, 16.846], [-8.276, 1.348, 16.819], [-7.081, -1.086, 16.894], [-5.784, -3.478, 16.942], [-9.571, -2.286, 16.919], [-8.409, -4.712, 16.9], [-5.171, -1.699, 18.774], [-8.996, -0.497, 18.774], [-7.721, -2.902, 18.774], [-6.446, -5.306, 18.774], [-10.272, -4.104, 18.774], [-6.446, 0.705, 18.774], [-4.534, 0.104, 20.691], [-8.359, 1.306, 20.691], [-7.084, -1.098, 20.691], [-5.809, -3.503, 20.691], [-9.634, -2.3, 20.691], [-8.359, -4.705, 20.691]]}, "run_times": ["search of a film's placings with PET-MAD (94 atoms): 62 s on 16 vCPUs (AMD EPYC).", "r²SCAN+rVV10 relaxation of a slab, 5 runs (24 to 94 atoms): 58 to 357 s each on 16 vCPUs (Intel Xeon).", "r²SCAN+rVV10 levels of a slab (94 atoms): 98 s on 16 vCPUs (Intel Xeon)."]}